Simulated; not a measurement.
{"formula": "Sr3Ni2Ge4", "space_group": "C2/m", "property": "relaxed structure and formation energy", "method": {"name": "r²SCAN", "program": "dft", "known_error": "On alloys and other crystals with few anions or none in our tests, it missed measured formation enthalpies by 0.05 eV per atom and volumes by 1.5% on average. Its competing phases and elements may have used any of our builds. Put on one zero, their energies agreed within 0.13 meV per atom in nine of ten, but about one magnetic run in fifty ended in another state."}, "notes": ["A learned potential took the relaxation's first steps, and DFT finished it. No distortion of lower symmetry was looked for, except any that an order of spins or orbitals brings, so the crystal may be unstable against one.", "The hull is built from a list of measured and predicted phases of these elements, in the same method. Most of those were relaxed by a learned potential and then loosely by DFT, which in a few left the potential's cell as it was.", "In our tests the cohesive energies of 22 transition metals missed by 0.4 eV per atom on average, and a compound carries its elements' errors in proportion.", "The states at the Fermi level are averaged over about 0.1 eV.", "A label such as Sr1 counts that element's sites, in the structure's order.", "The formation energy is relative to fcc Sr (ferromagnetic in r²SCAN, unlike the real metal; the moments lower that metal by about 8 meV per Sr atom), ferromagnetic fcc Ni and diamond Ge.", "Our list of phases has no other structure of this formula, so none was compared."], "values": {"formation_energy_eV_per_atom": -0.58, "energy_above_hull_meV_per_atom": 30, "cohesive_energy_eV_per_atom": 3.94, "band_gap_eV": 0.0, "states_at_fermi_level_per_eV_per_atom": 0.38, "unenhanced_sommerfeld_coefficient_mJ_per_K2_per_mol_of_atoms": 0.91, "density_g_per_cm3": 5.34, "volume_Å3_per_atom": 23.19, "magnetic_order": "none", "dimensions_of_bonding": 3, "is_polar": false, "nearest_neighbours_Å": {"Ni–Ge": 2.31, "Sr–Ge": 3.3}, "neighbours": {"Sr1": "8 Ge (4 at 3.30, 2 at 3.33 and 2 at 3.49 Å), 4 Ni at 3.33 Å and 2 Sr at 4.03 Å", "Sr2": "8 Ge at 3.31 to 3.54 Å, 4 Ni (1 at 3.34, 2 at 3.36 and 1 at 3.37 Å) and 6 Sr (2 at 4.03, 2 at 4.14 and 2 at 4.20 Å)", "Ni": "3 Ge (2 at 2.31 and 1 at 2.32 Å) and 6 Sr at 3.33 to 3.37 Å", "Ge1": "2 Ni at 2.31 Å (122° apart), 1 Ge at 2.59 Å and 6 Sr (1 at 3.33, 4 at 3.34 and 1 at 3.36 Å)", "Ge2": "1 Ni at 2.32 Å, 2 Ge at 2.51 Å and 6 Sr at 3.30 to 3.54 Å"}, "lowest_mixture_of_other_formulas": [{"formula": "SrNi2Ge2", "space_group": "I4/mmm", "share_of_atoms": 0.556, "formation_energy_eV_per_atom": -0.521, "structure_is_from": "the Materials Project"}, {"formula": "SrGe", "space_group": "Cmcm", "share_of_atoms": 0.444, "formation_energy_eV_per_atom": -0.721, "structure_is_from": "the Materials Project"}], "energy_above_that_mixture_meV_per_atom": 30}, "structure": {"cell": {"a": 11.949, "b": 4.031, "c": 8.701, "beta": 95.05}, "sites": [["Sr", "2a", 0, 0, 0], ["Sr", "4i", 0.3347, 0, 0.3378], ["Ni", "4i", 0.3904, 0, 0.7213], ["Ge", "4i", 0.058, 0, 0.3811], ["Ge", "4i", 0.2833, 0, 0.9307]], "relaxed_in": "r²SCAN", "before_relaxation": {"source": "a calculated one from the Alexandria database", "space_group": "C2/m", "cell": {"a": 12, "b": 4.067, "c": 8.774, "beta": 95.57}, "sites": [["Sr", "2a", 0, 0, 0], ["Sr", "4i", 0.3341, 0, 0.3376], ["Ni", "4i", 0.3905, 0, 0.7211], ["Ge", "4i", 0.057, 0, 0.382], ["Ge", "4i", 0.283, 0, 0.9306]]}}, "notes_on_the_results": {"notes": ["The relaxed crystal is itself among the listed phases, one from Alexandria.", "No lower state came from starting with parallel or opposed spins."]}, "run_times": {"relaxation_and_ground_state": ["The learned potential PET-OMat, first guess at the structure, which DFT may not use (9 atoms): 7 s on 4 vCPUs (Intel Xeon).", "r²SCAN single point, 3 runs (9 atoms): from 9 s (162 k-points, light settings) to 12 s (48 k-points, spin-polarised) on 4 vCPUs (AMD EPYC), summing to 31 s.", "r²SCAN single point, 9 runs: from 7 s (9 atoms, 162 k-points, spin-polarised, light settings) to 20 s (18 atoms, 96 k-points, spin-polarised, light settings) on 16 vCPUs (AMD EPYC), summing to 1.8 min.", "r²SCAN relaxation, 2 runs (9 atoms): 15 s (432 k-points, 4 steps) and 23 s (200 k-points, 5 steps) on 16 vCPUs.", "r²SCAN single point with band energies (9 atoms, 240 k-points, bands at 282 k-points): 31 s on 16 vCPUs (Intel Xeon).", "Together these used 49 vCPU-minutes."]}}